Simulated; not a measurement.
{"formula": "In2Te3", "space_group": "I4_1md", "property": "band gap", "method": {"name": "HSE06, without phonons or spin–orbit coupling, but for the values that name the coupling", "program": "dft", "known_error": "In our tests on 150 semiconductors to which it gave 1 to 4 eV, HSE06 missed the measured gap by 0.3 eV on average, and was up to about 1 eV too narrow in ionic ones."}, "notes": ["The change that spin–orbit coupling makes to the gap is from HSE06 made self-consistent with it.", "In our tests on 16 gaps under 4 eV, HSE06 with the coupling was 0.2 eV narrower than measured on average, and it can be 1 eV narrower in an ionic crystal.", "Coordinates of k are in the reciprocal axes of the conventional cell."], "caution": "The crystal's structure or ground state is in some doubt; see the notes after the results.", "structure": {"cell": {"a": 8.071, "c": 12.424}, "sites": [["In", "8b", 0, 0.2342, 0], ["Te", "4a", 0, 0, 0.6119], ["Te", "8b", 0, 0.2385, 0.2251]], "relaxed_in": "r²SCAN+rVV10", "starting_structure": "a calculated one from the Alexandria database"}, "values": {"band_gap_eV": 1.91, "gap_type": "indirect", "valence_top_at": "Γ", "conduction_bottom_at": "zone-boundary point k = (0.5, 0, 0.5)", "least_direct_gap_eV": 2.04, "least_direct_gap_at": "Γ", "band_gap_with_spin_orbit_eV": 1.66, "least_direct_gap_with_spin_orbit_eV": 1.75}, "measured": ["Measured on In2Te3 (α, F-43m): band gap 1.12 eV (thermal gap, Hall effect).", "Measured on In2Te3 (α, F-43m): band gap 1.03 eV (300 K, indirect, optical).", "Measured on In2Te3 (F-43m): band gap 1.0 eV (298 K).", "Measured on In2Te3 (F-43m): smallest direct gap 1.14 eV (298 K)."], "ground_state": {"method": "r²SCAN+rVV10", "program": "dft", "energy_above_hull_meV_per_atom": 39, "band_gap_eV": 1.49, "band_gap_with_spin_orbit_eV": 1.28, "magnetic_order": "none"}, "notes_on_the_results": {"notes": ["The remaining notes are on the crystal's structure and ground state.", "The crystal lies 39 meV per atom above another structure of this formula, one from our own calculations in space group Cc."]}, "run_times": {"this_property": ["HSE06 single point with band energies (10 atoms, 75 k-points, bands at 2 k-points): 61 s on 16 vCPUs (AMD EPYC).", "HSE06 single point (10 atoms, 2×2×2 k-mesh): 10 s on 16 vCPUs (AMD EPYC).", "HSE06+SOC single point (10 atoms, 2×2×2 k-mesh): 40 s on 16 vCPUs (AMD EPYC).", "Together these used 30 vCPU-minutes."]}}